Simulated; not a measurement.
{"formula": "ZrO2", "space_group": "Pca2_1", "property": "a dopant's or impurity's charge states, levels and formation energy", "of": {"defect": "interstitial Mn"}, "series": ["Guests between the atoms in ZrO2 (Pca2_1)", "Mn between the atoms in different crystals"], "results": {"r²SCAN": {"method": {"name": "r²SCAN supercell at one k-point, searched from several starting structures in PBEsol, corrected for its size, and set against HSE06's band edges, with the energies of the states that are stable or nearly so from a larger supercell of 192 atoms", "program": "VASP 6.6.1 for the supercells and the alignment of the band edges, and our DFT code for the host's permittivities, gap in HSE06 and competing phases, with our own scripts for the search, the relaxations and the size correction", "known_error": "As it's run here, against 10 measured levels of interstitials (all in Si or Ge), this method was 0.08 eV off on average, or 7% of the gap (18% at worst), where guessing mid-gap is 27% off. Any that it didn't find in the gap (2) count as at its edge. That passed our mark. The tests of the method as it's run here weren't blind: the calculation, and our rules for which values count, were refined after results on those cases had been seen, though nothing was fitted to them. Formation energies were checked only for 8 interstitial 3d metals in Si, and were 0.43 eV (16%) from measured ones on average, and mostly too low.", "formation_energies": "They are VASP's, all lowered by 0.18 eV, which is our DFT code's difference from it on single points at a charge of +2, each with its own elements. That is because VASP's PAW files here are lighter. At a charge of +5 the shifted energy still lies about 0.10 eV above our DFT code's."}, "values": {"host_band_gap_in_HSE06_eV": 5.5, "stable_charges": [4, 3, 2, 1, 0, -1, -2, -3], "further_charges_may_be_stable": true, "transition_levels": [{"charges": "+4/+3", "above_valence_band_eV": 2.1, "below_conduction_band_eV": 3.4}, {"charges": "+3/+2", "above_valence_band_eV": 2.61, "below_conduction_band_eV": 2.89}, {"charges": "+2/+1", "above_valence_band_eV": 3.35, "below_conduction_band_eV": 2.15}, {"charges": "+1/0", "above_valence_band_eV": 4.07, "below_conduction_band_eV": 1.43}, {"charges": "0/-1", "above_valence_band_eV": 4.21, "below_conduction_band_eV": 1.29}, {"charges": "-1/-2", "above_valence_band_eV": 4.99, "below_conduction_band_eV": 0.5}, {"charges": "-2/-3", "above_valence_band_eV": 5.19, "below_conduction_band_eV": 0.31}], "formation_energy_with_fermi_level_at_valence_band_top_eV": {"+4": -8.08, "+3": -5.98, "+2": -3.37, "+1": -0.02, "0": 4.04, "-1": 8.25, "-2": 13.25, "-3": 18.44}, "formation_energy_with_fermi_level_in_mid_gap_eV": 2.13, "growth_for_these_energies": {"favours_the_defect": "most", "chemical_potentials_from_elements_at_0_K_eV": {"Mn": 0.0}, "in_equilibrium_with": ["elemental Mn"]}, "unpaired_electrons": {"+4": 3, "+3": null, "+2": null, "+1": 2, "0": null, "-1": 0, "-2": 1, "-3": 0}, "capture_of_a_carrier": {"charge_before": 3, "captures": "electron", "zero_phonon_line_eV": 2.89, "relaxation_energy_eV": 0.97, "mean_phonon_energy_meV": 61, "huang_rhys_factor": 15.9, "classical_barrier_to_nonradiative_capture_eV": 0.95, "emission_peak_if_radiative_eV": 1.92, "emission_width_at_300_K_eV": 0.63}}, "bader_charges": {"method": "Bader's partition of r²SCAN's density in our DFT code, on VASP's structures and spins, in units of e. They are usually much smaller than formal charges.", "by_the_cell's_charge": {"+5": {"guest": 1.91, "nearest_neighbours": [{"element": "O", "count": 6, "mean_charge": -1.24, "in_the_perfect_crystal": -1.35}]}, "+4": {"guest": 1.9, "nearest_neighbours": [{"element": "O", "count": 6, "mean_charge": -1.25, "in_the_perfect_crystal": -1.35}]}, "+3": {"guest": 1.62, "nearest_neighbours": [{"element": "O", "count": 6, "mean_charge": -1.28, "in_the_perfect_crystal": -1.35}]}, "+2": {"guest": 1.31, "nearest_neighbours": [{"element": "O", "count": 6, "mean_charge": -1.31, "in_the_perfect_crystal": -1.35}]}, "+1": {"guest": 1.02, "nearest_neighbours": [{"element": "O", "count": 5, "mean_charge": -1.33, "in_the_perfect_crystal": -1.35}]}, "0": {"guest": 0.76, "nearest_neighbours": [{"element": "O", "count": 5, "mean_charge": -1.33, "in_the_perfect_crystal": -1.35}]}, "−1": {"guest": 0.54, "nearest_neighbours": [{"element": "O", "count": 5, "mean_charge": -1.34, "in_the_perfect_crystal": -1.35}]}, "−2": {"guest": 0.39, "nearest_neighbours": [{"element": "O", "count": 5, "mean_charge": -1.35, "in_the_perfect_crystal": -1.35}]}, "−3": {"guest": 0.09, "nearest_neighbours": [{"element": "O", "count": 4, "mean_charge": -1.35, "in_the_perfect_crystal": -1.35}]}}}, "second_code": {"method": "Our DFT code repeated the stable states in r²SCAN as single points on VASP's structures and spins, with its own PAW files and its own energies of the elements. It then searched each for a lower electronic state, with the spin free and the atoms held. The structures, the band edges, any change in a larger supercell and any hydrogen-like estimate are taken from the first calculation, so those aren't checked.", "levels_above_valence_band": {"(+4/+3)": {"VASP_eV": 2.1, "dft_eV": 2.13, "difference_as_percent_of_the_gap": 0.7}, "(+3/+2)": {"VASP_eV": 2.61, "dft_eV": 2.66, "difference_as_percent_of_the_gap": 0.9}, "(+2/+1)": {"VASP_eV": 3.35, "dft_eV": 3.39, "difference_as_percent_of_the_gap": 0.7}, "(+1/0)": {"VASP_eV": 4.07, "dft_eV": 4.09, "difference_as_percent_of_the_gap": 0.4}, "(0/−1)": {"VASP_eV": 4.21, "dft_eV": 4.25, "difference_as_percent_of_the_gap": 0.6}, "(−1/−2)": {"VASP_eV": 4.99, "dft_eV": 4.99, "difference_as_percent_of_the_gap": 0.0}, "(−2/−3)": {"VASP_eV": 5.19, "dft_eV": 5.19, "difference_as_percent_of_the_gap": -0.1}}, "formation_energy_from_the_elements_in_mid_gap": {"VASP_eV": 2.31, "dft_eV": 2.13, "difference_as_percent": -7.8}, "search_by_charge": {"+5": "It found no state more than 0.05 eV lower.", "+4": "It found no state more than 0.05 eV lower.", "+3": "It found no state more than 0.05 eV lower.", "+2": "It found no state more than 0.05 eV lower.", "+1": "It found no state more than 0.05 eV lower.", "0": "It found no state more than 0.05 eV lower.", "−1": "It found no state more than 0.05 eV lower.", "−2": "It found no state more than 0.05 eV lower.", "−3": "It found no state more than 0.05 eV lower."}}, "g0w0": {"method": "Our DFT code ran G₀W₀ from r²SCAN, without spin–orbit coupling, on the host's own cell, with a k-mesh of 3×3×3, and on the defect's closed shells, with the supercell's 96 sites and one k-point. A closed shell's quasiparticle gives the level with the atoms held, and our own code corrects that for the cell's size, taking its charge as a point. VASP's energy of the relaxation that follows is added where an electron leaves, and subtracted where one arrives. A level that takes several electrons at once is the mean of its steps. These levels weren't converged in the cell's size or checked against measurements, and a d or f level can depend strongly on the functional from which G₀W₀ starts.", "host's_gap_eV": 5.74, "levels": {"(0/−1)": {"r²SCAN's_level_as_percent_of_HSE06's_gap": 77, "G₀W₀'s_level_above_its_valence_band_eV": 4.12, "as_percent_of_its_gap": 72, "steps": [{"from_charge": -1, "to_charge": 0, "G₀W₀'s_level_with_the_atoms_held_eV": 3.46, "r²SCAN's_relaxation_energy_eV": 0.68, "change_in_a_larger_supercell_eV": -0.01}]}, "(−2/−3)": {"r²SCAN's_level_as_percent_of_HSE06's_gap": 94, "G₀W₀'s_level_above_its_valence_band_eV": 5.14, "as_percent_of_its_gap": 90, "steps": [{"from_charge": -3, "to_charge": -2, "G₀W₀'s_level_with_the_atoms_held_eV": 4.21, "r²SCAN's_relaxation_energy_eV": 0.92, "change_in_a_larger_supercell_eV": 0.01}]}}}}, "HSE06": {"method": {"name": "HSE06 supercell at one k-point, with the atoms relaxed from where r²SCAN left them after a search in PBEsol, and also from where the other hybrid did, and corrected for its size, with r²SCAN's changes of energy in a larger supercell of 192 atoms", "program": "Our DFT code, after the semilocal runs in VASP 6.6.1, with our own scripts for the search, the relaxations and the size correction", "known_error": "As it's run here, against 9 measured levels of interstitials (all in Si or Ge), this method was 0.13 eV off on average, or 12% of the gap (28% at worst), where guessing mid-gap is 26% off. Any that it didn't find in the gap (2) count as at its edge. That missed our pass mark, since it lacked over a fifth of the levels. It gave no value for 1 more. The tests of the method as it's run here weren't blind: the calculation, and our rules for which values count, were refined after results on those cases had been seen, though nothing was fitted to them."}, "values": {"host_band_gap_eV": 5.53, "stable_charges": [4, 3, 2, 1, 0, -1, -2], "further_charges_may_be_stable": true, "transition_levels": [{"charges": "+4/+3", "above_valence_band_eV": 2.0, "below_conduction_band_eV": 3.53}, {"charges": "+3/+2", "above_valence_band_eV": 2.55, "below_conduction_band_eV": 2.98}, {"charges": "+2/+1", "above_valence_band_eV": 3.79, "below_conduction_band_eV": 1.74}, {"charges": "+1/0", "above_valence_band_eV": 4.37, "below_conduction_band_eV": 1.16}, {"charges": "0/-1", "above_valence_band_eV": 4.48, "below_conduction_band_eV": 1.05}, {"charges": "-1/-2", "above_valence_band_eV": 5.08, "below_conduction_band_eV": 0.45}]}}, "DD-RSH-CAM": {"method": {"name": "DD-RSH-CAM supercell at one k-point, with the atoms relaxed from where r²SCAN left them after a search in PBEsol, and also from where the other hybrid did, and corrected for its size, with r²SCAN's changes of energy in a larger supercell of 192 atoms", "program": "Our DFT code, after the semilocal runs in VASP 6.6.1, with our own scripts for the search, the relaxations and the size correction", "known_error": "As it's run here, against 9 measured levels of interstitials (all in Si or Ge), this method was 0.23 eV off on average, or 20% of the gap (54% at worst), and mostly too high, where guessing mid-gap is 26% off. Any that it didn't find in the gap (2) count as at its edge. That missed our pass mark, since it lacked over a fifth of the levels. It gave no value for 1 more. The tests of the method as it's run here weren't blind: the calculation, and our rules for which values count, were refined after results on those cases had been seen, though nothing was fitted to them."}, "values": {"host_band_gap_eV": 6.48, "stable_charges": [4, 3, 2, 1, 0, -1, -2, -3], "further_charges_may_be_stable": true, "transition_levels": [{"charges": "+4/+3", "above_valence_band_eV": 2.04, "below_conduction_band_eV": 4.44}, {"charges": "+3/+2", "above_valence_band_eV": 2.87, "below_conduction_band_eV": 3.61}, {"charges": "+2/+1", "above_valence_band_eV": 4.99, "below_conduction_band_eV": 1.49}, {"charges": "+1/0", "above_valence_band_eV": 5.31, "below_conduction_band_eV": 1.17}, {"charges": "0/-1", "above_valence_band_eV": 5.46, "below_conduction_band_eV": 1.02}, {"charges": "-1/-2", "above_valence_band_eV": 5.79, "below_conduction_band_eV": 0.69}, {"charges": "-2/-3", "above_valence_band_eV": 5.93, "below_conduction_band_eV": 0.55}], "capture_of_a_carrier": {"charge_before": 3, "captures": "electron", "zero_phonon_line_eV": 3.61, "relaxation_energy_eV": 1.61, "mean_phonon_energy_meV": 78, "huang_rhys_factor": null, "classical_barrier_to_nonradiative_capture_eV": 0.62, "emission_peak_if_radiative_eV": 2.0, "emission_width_at_300_K_eV": 0.88}}}}, "formation_energy_from_the_elements_in_mid_gap": {"about": "The guest comes from its element at 0 K, and any atom that it replaces returns to its own, so no compound limits their chemical potentials. The Fermi level is in the middle of HSE06's gap, and each method has its own lowest charge there. The elements have r²SCAN's structures and magnetic orders in each method, but for weak moments and moves worth under 0.05 eV, and any change that r²SCAN found in a larger supercell is added in each. Unless it's noted otherwise, the r²SCAN and rev-vdW-DF2 values are VASP's, shifted by our DFT code's difference from it on single points in r²SCAN. The HSE06 value comes from the same code and supercells as its levels, with no dispersion forces. The rev-vdW-DF2 value comes from single points in VASP on r²SCAN's structures and spins, at each charge within 0.5 eV of the lowest in r²SCAN. HSE06's and rev-vdW-DF2's formation energies haven't been checked against measurements. HSE06's value rests on elemental Mn, and a hybrid is poorly suited to a magnetic metal.", "r²SCAN": {"program": "VASP, shifted towards our DFT code", "charge": 2, "energy_eV": 2.13}, "HSE06": {"program": "our DFT code", "charge": 2, "energy_eV": 1.73, "by_charge_with_fermi_level_at_valence_band_top_eV": {"+4": -8.35, "+3": -6.36, "+2": -3.8, "+1": -0.01, "0": 4.36, "−1": 8.84, "−2": 13.92}}, "rev-vdW-DF2": {"program": "VASP, shifted towards our DFT code", "charge": 2, "energy_eV": 2.33}, "agreement": {"on_the_sign": "they agree", "spread_eV": 0.6, "spread_as_percent_of_the_mean_size": 29}}, "explaining_quantities": {"about": "These are for the first supercell, and the charges that came out stable, except those whose energy is only an estimate. Each functional relaxes from the last one's structure, and stops once it's predicted to gain under 8 meV more (16 in r²SCAN, after its first step), so distances may be a few hundredths of an Å off its own minimum, or still the last one's. One k-point can split bonds that should be equal, by as much as 6% for a soft centre in a narrow gap, and so a splitting of that size doesn't show a real distortion. A guest's move off its site may be false too. Orbitals are Kohn–Sham ones at the supercell's one k-point, which misses the band edges, and count from that functional's own valence-band top with no correction for the cell's charge, so they aren't transition levels. The nearest atoms needn't all be bonded.", "host_band_edges_on_r²SCAN's_structure_with_the_mean_potentials_aligned": {"r²SCAN": {"valence_band_top_eV": 0.0, "conduction_band_bottom_eV": 4.39}, "HSE06": {"valence_band_top_eV": -0.73, "conduction_band_bottom_eV": 4.77}}, "host_static_permittivity_in_r²SCAN_principal_values": [21.9, 27.6, 28.1], "r²SCAN": {"moments_and_shares": "within VASP's atomic spheres", "by_charge": {"+5": {"is_settled": false, "nearest_atoms_Å": {"O": [1.85, 1.85, 1.88, 1.88, 1.88, 1.92]}, "largest_move_of_a_host_atom_Å": 0.8, "the_cell's_moment_μB": 2, "moment_on_the_guest_μB": 2.68, "highest_filled_orbital": {"eV": -0.11, "percent_on_the_guest": 0}, "lowest_empty_orbital": {"eV": 0.73, "percent_on_the_guest": 2}}, "+4": {"nearest_atoms_Å": {"O": [1.84, 1.86, 1.87, 1.88, 1.88, 1.93]}, "largest_move_of_a_host_atom_Å": 0.82, "the_cell's_moment_μB": 3, "moment_on_the_guest_μB": 2.68, "highest_filled_orbital": {"eV": 0.0, "percent_on_the_guest": 4}, "lowest_empty_orbital": {"eV": 2.39, "percent_on_the_guest": 77}}, "+3": {"is_settled": false, "nearest_atoms_Å": {"O": [1.89, 1.89, 1.89, 1.93, 1.95, 1.99]}, "largest_move_of_a_host_atom_Å": 0.78, "the_cell's_moment_μB": 2, "moment_on_the_guest_μB": 1.87, "highest_filled_orbital": {"eV": 1.66, "percent_on_the_guest": 74}, "lowest_empty_orbital": {"eV": 2.87, "percent_on_the_guest": 78}}, "+2": {"is_settled": false, "nearest_atoms_Å": {"O": [1.89, 1.94, 1.96, 1.97, 2.04, 2.08]}, "largest_move_of_a_host_atom_Å": 0.56, "the_cell's_moment_μB": 1, "moment_on_the_guest_μB": 1.0, "highest_filled_orbital": {"eV": 1.83, "percent_on_the_guest": 77}, "lowest_empty_orbital": {"eV": 3.53, "percent_on_the_guest": 76}}, "+1": {"nearest_atoms_Å": {"O": [1.91, 1.93, 1.96, 1.97, 2.15]}, "largest_move_of_a_host_atom_Å": 0.21, "the_cell's_moment_μB": 2, "moment_on_the_guest_μB": 1.88, "highest_filled_orbital": {"eV": 2.47, "percent_on_the_guest": 70}, "lowest_empty_orbital": {"eV": 3.96, "percent_on_the_guest": 54}}, "0": {"is_settled": false, "nearest_atoms_Å": {"O": [1.91, 1.95, 1.96, 1.98, 2.1]}, "largest_move_of_a_host_atom_Å": 0.28, "the_cell's_moment_μB": 1, "moment_on_the_guest_μB": 1.26, "highest_filled_orbital": {"eV": 2.74, "percent_on_the_guest": 42}, "lowest_empty_orbital": {"eV": 3.89, "percent_on_the_guest": 54}}, "-1": {"nearest_atoms_Å": {"O": [1.97, 1.97, 2.02, 2.02, 2.06], "Zr": [2.41]}, "largest_move_of_a_host_atom_Å": 0.35, "the_cell's_moment_μB": 0, "highest_filled_orbital": {"eV": 2.84, "percent_on_the_guest": 73}, "lowest_empty_orbital": {"eV": 4.42, "percent_on_the_guest": 3}}, "-2": {"nearest_atoms_Å": {"O": [1.94, 2.03, 2.1, 2.12, 2.22]}, "largest_move_of_a_host_atom_Å": 0.43, "the_cell's_moment_μB": 1, "moment_on_the_guest_μB": 1.63, "highest_filled_orbital": {"eV": 3.51, "percent_on_the_guest": 52}, "lowest_empty_orbital": {"eV": 4.43, "percent_on_the_guest": 2}}, "-3": {"nearest_atoms_Å": {"O": [1.93, 1.98, 2.03, 2.07]}, "largest_move_of_a_host_atom_Å": 0.53, "the_cell's_moment_μB": 0, "highest_filled_orbital": {"eV": 3.35, "percent_on_the_guest": 57}, "lowest_empty_orbital": {"eV": 4.42, "percent_on_the_guest": 0}}}}, "HSE06": {"moments_and_shares": "Hirshfeld's and Voronoi's, in our DFT code", "by_charge": {"+5": {"is_settled": false, "nearest_atoms_Å": {"O": [1.84, 1.85, 1.86, 1.88, 1.88, 1.9]}, "largest_move_of_a_host_atom_Å": 0.79, "the_cell's_moment_μB": 2, "moment_on_the_guest_μB": 2.67, "highest_filled_orbital": {"eV": -0.12, "percent_on_the_guest": 0}, "lowest_empty_orbital": {"eV": 2.13, "percent_on_the_guest": 0}}, "+4": {"nearest_atoms_Å": {"O": [1.85, 1.85, 1.87, 1.87, 1.88, 1.89]}, "largest_move_of_a_host_atom_Å": 0.85, "the_cell's_moment_μB": 3, "moment_on_the_guest_μB": 2.67, "highest_filled_orbital": {"eV": -0.09, "percent_on_the_guest": 0}, "lowest_empty_orbital": {"eV": 3.99, "percent_on_the_guest": 64}}, "+3": {"nearest_atoms_Å": {"O": [1.83, 1.85, 1.88, 1.92, 2.19, 2.2]}, "largest_move_of_a_host_atom_Å": 0.41, "the_cell's_moment_μB": 4, "moment_on_the_guest_μB": 3.42, "highest_filled_orbital": {"eV": 0.69, "percent_on_the_guest": 37}, "lowest_empty_orbital": {"eV": 4.34, "percent_on_the_guest": 48}}, "+2": {"nearest_atoms_Å": {"O": [1.94, 2.03, 2.06, 2.1, 2.15, 2.25]}, "largest_move_of_a_host_atom_Å": 0.35, "the_cell's_moment_μB": 5, "moment_on_the_guest_μB": 4.22, "highest_filled_orbital": {"eV": 1.72, "percent_on_the_guest": 51}, "lowest_empty_orbital": {"eV": 4.75, "percent_on_the_guest": 31}}, "+1": {"nearest_atoms_Å": {"O": [1.91, 1.93, 1.98, 1.98, 2.19]}, "largest_move_of_a_host_atom_Å": 0.21, "the_cell's_moment_μB": 2, "moment_on_the_guest_μB": 1.9, "highest_filled_orbital": {"eV": 2.67, "percent_on_the_guest": 62}, "lowest_empty_orbital": {"eV": 5.36, "percent_on_the_guest": 11}}, "0": {"nearest_atoms_Å": {"O": [1.91, 1.96, 1.98, 1.98, 2.12]}, "largest_move_of_a_host_atom_Å": 0.3, "the_cell's_moment_μB": 1, "moment_on_the_guest_μB": 1.42, "highest_filled_orbital": {"eV": 3.38, "percent_on_the_guest": 30}, "lowest_empty_orbital": {"eV": 5.34, "percent_on_the_guest": 17}}, "-1": {"nearest_atoms_Å": {"O": [1.95, 1.98, 2.03, 2.03, 2.04], "Zr": [2.42]}, "largest_move_of_a_host_atom_Å": 0.34, "the_cell's_moment_μB": 0, "highest_filled_orbital": {"eV": 3.22, "percent_on_the_guest": 35}, "lowest_empty_orbital": {"eV": 5.56, "percent_on_the_guest": 1}}, "-2": {"nearest_atoms_Å": {"O": [1.93, 2.02, 2.11, 2.15, 2.23]}, "largest_move_of_a_host_atom_Å": 0.39, "the_cell's_moment_μB": 1, "moment_on_the_guest_μB": 2.3, "highest_filled_orbital": {"eV": 4.32, "percent_on_the_guest": 26}, "lowest_empty_orbital": {"eV": 5.56, "percent_on_the_guest": 1}}}}, "DD-RSH-CAM": {"moments_and_shares": "Hirshfeld's and Voronoi's, in our DFT code", "by_charge": {"+5": {"is_settled": false, "nearest_atoms_Å": {"O": [1.84, 1.84, 1.85, 1.87, 1.88, 1.89]}, "largest_move_of_a_host_atom_Å": 0.77, "the_cell's_moment_μB": 2, "moment_on_the_guest_μB": 2.87, "highest_filled_orbital": {"eV": -0.12, "percent_on_the_guest": 0}, "lowest_empty_orbital": {"eV": 3.71, "percent_on_the_guest": 0}}, "+4": {"nearest_atoms_Å": {"O": [1.84, 1.84, 1.86, 1.87, 1.87, 1.88]}, "largest_move_of_a_host_atom_Å": 0.84, "the_cell's_moment_μB": 3, "moment_on_the_guest_μB": 2.87, "highest_filled_orbital": {"eV": -0.09, "percent_on_the_guest": 0}, "lowest_empty_orbital": {"eV": 5.17, "percent_on_the_guest": 49}}, "+3": {"nearest_atoms_Å": {"O": [1.86, 1.88, 1.89, 1.93, 2.12, 2.13]}, "largest_move_of_a_host_atom_Å": 0.6, "the_cell's_moment_μB": 4, "moment_on_the_guest_μB": 3.58, "highest_filled_orbital": {"eV": 0.52, "percent_on_the_guest": 25}, "lowest_empty_orbital": {"eV": 5.78, "percent_on_the_guest": 52}}, "+2": {"nearest_atoms_Å": {"O": [1.96, 2.06, 2.06, 2.08, 2.13, 2.14]}, "largest_move_of_a_host_atom_Å": 0.45, "the_cell's_moment_μB": 5, "moment_on_the_guest_μB": 4.35, "highest_filled_orbital": {"eV": 1.19, "percent_on_the_guest": 40}, "lowest_empty_orbital": {"eV": 6.08, "percent_on_the_guest": 15}}, "+1": {"nearest_atoms_Å": {"O": [1.98, 2.02, 2.06, 2.08, 2.1]}, "largest_move_of_a_host_atom_Å": 0.33, "the_cell's_moment_μB": 4, "moment_on_the_guest_μB": 4.09, "highest_filled_orbital": {"eV": 4.07, "percent_on_the_guest": 23}, "lowest_empty_orbital": {"eV": 6.2, "percent_on_the_guest": 12}}, "0": {"nearest_atoms_Å": {"O": [1.96, 2.04, 2.06, 2.07, 2.07]}, "largest_move_of_a_host_atom_Å": 0.29, "the_cell's_moment_μB": 3, "moment_on_the_guest_μB": 3.87, "highest_filled_orbital": {"eV": 4.1, "percent_on_the_guest": 18}, "lowest_empty_orbital": {"eV": 6.24, "percent_on_the_guest": 11}}, "-1": {"nearest_atoms_Å": {"O": [1.98, 2.05, 2.09, 2.11, 2.11]}, "largest_move_of_a_host_atom_Å": 0.36, "the_cell's_moment_μB": 2, "moment_on_the_guest_μB": 3.71, "highest_filled_orbital": {"eV": 4.46, "percent_on_the_guest": 16}, "lowest_empty_orbital": {"eV": 6.33, "percent_on_the_guest": 8}}, "-2": {"nearest_atoms_Å": {"O": [1.98, 2.05, 2.12, 2.14, 2.16]}, "largest_move_of_a_host_atom_Å": 0.33, "the_cell's_moment_μB": 1, "moment_on_the_guest_μB": 3.58, "highest_filled_orbital": {"eV": 4.87, "percent_on_the_guest": 13}, "lowest_empty_orbital": {"eV": 6.44, "percent_on_the_guest": 5}}, "-3": {"nearest_atoms_Å": {"O": [2.09, 2.09, 2.13, 2.13, 2.26], "Zr": [2.51, 2.52]}, "largest_move_of_a_host_atom_Å": 0.57, "the_cell's_moment_μB": 2, "moment_on_the_guest_μB": 3.78, "highest_filled_orbital": {"eV": 4.93, "percent_on_the_guest": 15}, "lowest_empty_orbital": {"eV": 6.46, "percent_on_the_guest": 0}}}}}, "structure": {"host": {"relaxed_in": "r²SCAN", "relaxed_by": "our DFT code", "cell": {"a": 5.286, "b": 5.072, "c": 5.097}, "sites": [["Zr", "4a", 0.0306, 0.2335, 0], ["O", "4a", 0.1342, 0.4323, 0.3583], ["O", "4a", 0.2294, 0.9637, 0.7512]], "starting_structure": "a calculated one from the Materials Project"}, "defect_in_r²SCAN": {"supercell_vectors_Å": [[10.572, 0.0, 0.0], [5.286, -10.144, 0.0], [5.286, 0.0, -10.195]], "the_16_nearest_atoms_from_the_guest_by_charge_Å": {"+5, not settled": [["O", -1.31, 0.85, -0.99], ["O", 0.41, -1.19, -1.36], ["O", -1.3, -1.07, 0.84], ["O", 1.16, -1.03, 1.07], ["O", -0.12, 1.32, 1.34], ["O", 1.22, 1.25, -0.79], ["Zr", 2.7, -0.2, -0.15], ["Zr", -0.54, 2.72, -0.26], ["Zr", -0.71, -0.09, 2.75], ["Zr", -0.56, -2.82, -0.2], ["Zr", -0.85, -0.28, -2.88], ["O", -2.13, -1.6, -1.49], ["O", -2.57, 0.88, 1.61], ["Zr", -3.17, -0.24, -0.24], ["O", 3.0, 0.97, 1.55], ["O", 0.12, 1.4, -3.54]], "+4": [["O", -1.31, 0.86, -0.97], ["O", 0.42, -1.17, -1.39], ["O", 1.13, -1.13, 0.98], ["O", 0.01, 1.31, 1.35], ["O", -1.3, -1.08, 0.84], ["O", 1.23, 1.25, -0.79], ["Zr", 2.68, -0.23, -0.19], ["Zr", -0.53, 2.72, -0.25], ["Zr", -0.8, -0.02, 2.73], ["Zr", -0.52, -2.8, -0.21], ["Zr", -0.89, -0.27, -2.88], ["O", -2.13, -1.58, -1.48], ["Zr", -3.15, -0.2, -0.15], ["O", -2.57, 0.81, 1.72], ["O", 2.88, 0.87, 1.58], ["O", 0.07, 1.42, -3.49]], "+3, not settled": [["O", -1.34, 0.86, -1.01], ["O", 0.0, 1.31, 1.36], ["O", 0.42, -1.19, -1.41], ["O", 1.08, -1.24, 1.01], ["O", -1.34, -1.12, 0.85], ["O", 1.2, 1.33, -0.86], ["Zr", 2.5, -0.25, -0.2], ["Zr", -0.55, 2.68, -0.28], ["Zr", -0.82, -0.06, 2.69], ["Zr", -0.52, -2.78, -0.19], ["Zr", -0.91, -0.28, -2.86], ["O", -2.15, -1.59, -1.48], ["Zr", -3.15, -0.22, -0.15], ["O", -2.6, 0.8, 1.71], ["O", 2.81, 0.83, 1.57], ["O", 0.04, 1.41, -3.51]], "+2, not settled": [["O", -1.32, 0.86, -1.05], ["O", 1.07, -1.26, 1.01], ["O", 0.55, -1.2, -1.46], ["O", 0.09, 1.37, 1.41], ["O", 1.25, 1.34, -0.91], ["O", -1.42, -1.27, 0.85], ["Zr", 2.49, -0.27, -0.23], ["Zr", -0.75, -0.18, 2.51], ["Zr", -0.44, 2.64, -0.3], ["Zr", -0.41, -2.74, -0.26], ["Zr", -0.79, -0.27, -2.89], ["O", -2.04, -1.6, -1.54], ["Zr", -3.09, -0.24, -0.23], ["O", -2.54, 0.78, 1.63], ["O", 2.86, 0.8, 1.55], ["O", 0.13, 1.42, -3.55]], "+1": [["O", -1.34, 0.84, -1.07], ["O", 0.89, -1.33, 1.07], ["O", 0.08, 1.31, 1.46], ["O", 0.57, -1.23, -1.43], ["O", 1.33, 1.4, -0.93], ["Zr", 2.43, -0.31, -0.19], ["Zr", -0.79, -0.36, 2.43], ["Zr", -0.43, 2.59, -0.27], ["O", -1.81, -1.74, 1.09], ["Zr", -0.44, -2.75, -0.19], ["O", -2.01, -1.63, -1.49], ["Zr", -0.78, -0.31, -2.87], ["O", -2.54, 0.67, 1.62], ["Zr", -3.09, -0.31, -0.2], ["O", 2.82, 0.7, 1.62], ["O", 0.14, 1.38, -3.52]], "0, not settled": [["O", -1.35, 0.81, -1.09], ["O", 0.85, -1.37, 1.11], ["O", 0.06, 1.26, 1.51], ["O", 0.61, -1.25, -1.41], ["O", 1.34, 1.35, -0.89], ["Zr", 2.42, -0.38, -0.16], ["Zr", -0.44, 2.54, -0.21], ["Zr", -0.84, -0.47, 2.4], ["Zr", -0.46, -2.69, -0.12], ["Zr", -0.78, -0.37, -2.84], ["Zr", -2.96, -0.38, -0.11], ["O", -1.99, -1.72, -1.47], ["O", -1.95, -1.97, 1.22], ["O", -2.57, 0.6, 1.7], ["O", 2.8, 0.63, 1.67], ["O", 0.15, 1.32, -3.48]], "-1": [["O", 0.84, -1.38, 1.13], ["O", -1.39, 0.82, -1.12], ["O", 0.62, -1.3, -1.41], ["O", 0.11, 1.26, 1.58], ["O", 1.32, 1.31, -0.87], ["Zr", 2.38, -0.4, -0.12], ["Zr", -0.47, 2.45, -0.15], ["Zr", -0.85, -0.46, 2.39], ["Zr", -0.48, -2.68, -0.1], ["Zr", -0.79, -0.39, -2.77], ["Zr", -2.92, -0.4, -0.07], ["O", -2.01, -1.76, -1.45], ["O", -1.97, -1.99, 1.25], ["O", -2.58, 0.6, 1.75], ["O", 2.79, 0.61, 1.7], ["O", 0.14, 1.29, -3.46]], "-2": [["O", -1.33, 0.86, -1.12], ["O", 0.92, -1.37, 1.18], ["O", 1.42, 1.31, -0.8], ["O", 0.81, -1.37, -1.4], ["O", 0.25, 1.33, 1.75], ["Zr", -0.36, 2.44, -0.06], ["Zr", 2.45, -0.42, -0.08], ["Zr", -0.72, -0.42, 2.45], ["Zr", -0.36, -2.69, -0.07], ["Zr", -0.67, -0.41, -2.67], ["Zr", -2.77, -0.4, 0.0], ["O", -1.91, -1.81, -1.41], ["O", -1.85, -1.99, 1.3], ["O", -2.5, 0.59, 1.86], ["O", 2.89, 0.6, 1.76], ["O", 0.26, 1.28, -3.4]], "-3": [["O", -1.33, -1.02, -0.95], ["O", 0.86, 1.33, -1.2], ["O", 0.91, 1.21, 1.35], ["O", 1.44, -1.37, -0.56], ["Zr", -0.3, -2.41, 0.34], ["Zr", 2.48, 0.29, 0.17], ["Zr", -0.64, 0.31, -2.42], ["Zr", -0.34, 2.6, 0.16], ["Zr", -2.67, 0.29, 0.21], ["Zr", -0.64, 0.22, 2.62], ["O", -1.91, 1.76, -1.2], ["O", 0.21, -1.67, 2.36], ["O", -1.8, 1.86, 1.52], ["O", -2.48, -0.7, 2.12], ["O", 0.31, -1.38, -3.17], ["O", 2.88, -0.71, 2.01]]}}}, "notes": {"on all the methods": ["Charges from +5 to −3 were calculated, in a supercell of 96 atoms whose images lie 10.6 Å apart. There, at one mean-value k-point, away from Γ, VASP relaxed 157 defect structures with PBEsol, and then, with r²SCAN, the best at each charge that the defect held. A relaxation stops, often at its first step in the second functional, once it is predicted to gain under 4 meV more in the first or 8 meV in the second (16 after its first step), and that gain is counted. One that runs out of steps may have up to 50 meV left. The size correction (after Kumagai and Oba) uses a static permittivity of 22 to 28 by axis. Of the structures in PBEsol, 84 began from random places, at charges of +5, +4, +3, +2, +1, 0, −1, −2 and −3, and four of these came to no usable end. Where PBEsol left other forms near the best there, the lowest few were relaxed in r²SCAN too. Last, seven in PBEsol began from the best structure of a nearby charge. That stage, with its finds carried to nearby charges, lowered the first supercell's own state by 0.60 eV at −3. Since the first supercell's size can decide between close structures, one more of them, at a charge of +5, was relaxed in r²SCAN in a larger one too. No clearly lower state came of that.", "Only its likeliest places and some random ones were calculated, so a lower one may have been missed.", "A guest that takes a host atom's site, and leaves that atom between the others, can count as this defect too, but the search often misses such forms. The values aren't compared with those of the two as separate defects, which may cost less.", "Only the nearest neighbours are listed, so longer bonds may be left out.", "Every value leaves out spin–orbit coupling, which in r²SCAN hardly changes the host's gap.", "The host was relaxed with its symmetry kept. On a coarser k-mesh that both codes took, VASP's gap with the supercell's PAW files differs from our DFT code's in HSE06 by +0.004 eV (+0.1%), and in DD-RSH-CAM by +0.013 eV (+0.2%).", "DD-RSH-CAM's share of exact exchange comes from the electronic permittivity in r²SCAN, and wasn't made self-consistent. Fitted to the screening in the random-phase approximation on r²SCAN's bands, its inverse range is 1.49 Å⁻¹.", "The search can still miss a lower structure. In 91 settled defects of a random sample, twelve further random starting structures at each charge that they held lowered the least energy at some Fermi level by over 0.1 eV in 11, in r²SCAN's first supercell. The median of those falls was 0.4 eV (17% of the gap), and the largest 1.9 eV. Counting unstable charges too, 27 of 424 states fell by over 0.1 eV. This record's values include no such further random structures.", "To scale any error here, 0.1 eV is 1.8% of this crystal's gap in HSE06. The tests and other runs of ours that the methods' notes cite mostly used earlier builds of the programs."], "on r²SCAN": ["Aligned by the mean electrostatic potential, HSE06's valence-band top lies 0.73 eV below r²SCAN's, and its conduction-band bottom 0.38 eV above r²SCAN's, whose gap is 4.39 eV with the supercell's settings. Unless it is said below, a deep level stays put while those edges move, so its depth changes by that edge's shift.", "With r²SCAN, VASP also relaxed the states that are stable or nearly so in a larger supercell, of 192 atoms whose images lie 14.4 Å apart, and corrected them likewise. That changed their energies by +0.57 eV at +5, +0.43 eV at +4, +0.26 eV at +3, +0.10 eV at +2, 0.00 eV at +1, 0.00 eV at 0, −0.01 eV at −1, −0.02 eV at −2 and 0.00 eV at −3. The results include those changes, while the structures and the relaxation that follows a capture are the first cell's. Any other charge takes the change of the nearest one that was repeated. Counting from the valence-band top, the first cell alone gave (+5/+4) at 0.47 eV; (+4/+3) at 2.27 eV; (+3/+2) at 2.77 eV; (+2/+1) at 3.45 eV; (+1/0) at 4.06 eV; (0/−1) at 4.23 eV; (−1/−2) at 5.00 eV; (−2/−3) at 5.18 eV. Not all of that is settled. A still larger cell might move (+5/+4), (+4/+3), (+3/+2) and the formation energy by up to as much again, either way.", "At a charge of +3, with two unpaired electrons and 91% of the atoms' spin on one Mn, it has 6 O at 1.89 to 1.99 Å, and one O atom has moved 0.8 Å towards it. At a charge of +2, with one unpaired electron and 87% of the atoms' spin on one Mn, it has 6 O at 1.89 to 2.08 Å. At a charge of +4, with three unpaired electrons and 92% of the atoms' spin on one Mn, it has 6 O at 1.84 to 1.93 Å, and one O atom has moved 0.8 Å towards it. At a charge of +1, with two unpaired electrons and 86% of the atoms' spin on one Mn, it has 5 O at 1.91 to 2.15 Å. At a charge of +5, with two unpaired electrons and 72% of the atoms' spin on one Mn, it has 6 O at 1.85 to 1.92 Å, and one O atom has moved 0.8 Å towards it.", "At a charge of +3 the defect can capture an electron from the conduction-band bottom, which frees 2.89 eV. The atoms then move, by 3.2 amu^½ Å in mass-weighted distance, and give 0.97 eV to phonons, so the emission peaks at 1.92 eV. Of that relaxation, 0.26 eV is the correction for the cell's size, mostly for the ions' polarisation beyond it. The motion and its forces are only those within the cell. By the forces that set off that motion, the phonons' mean energy is 61 meV, and so the Huang–Rhys factor is 16. That makes the band 0.57 eV wide at half its height in the cold, and 0.63 eV at 300 K. The two states' parabolas cross 0.95 eV up, which is the classical barrier to capture without light. Any error in HSE06's gap passes into these energies. Stiff modes rule the phonons' mean energy, so the Huang–Rhys factor is a lower bound. This isn't the light of a transition within Mn's own d or f shells, which wasn't calculated. The electron is taken from its band's edge, though by this method it first traps itself in this crystal, by perhaps 0.28 eV, which would lower the zero-phonon line by as much. In our tests of an earlier version of this method in GaN, emission peaks were 0.15 to 0.9 eV too low, or 4 to 26% of its gap.", "Where Mn has a partly filled d or f shell, its levels are less sure, since r²SCAN misplaces such a shell. The spin isn't settled, since in the first supercell, with four unpaired electrons the charge of +5 lies only about 0.03 eV higher than with two; and with four unpaired electrons the charge of +3 lies only about 0.07 eV higher than with two; and with three unpaired electrons the charge of +2 lies only about 0.07 eV higher than with one; and with three unpaired electrons the charge of 0 lies only about 0.12 eV higher than with one. At a charge of +5 the correction for the cell's size is 2.1 eV. It takes the charge as a point, and hasn't been tested here at so high a charge, so what rests on that state is less sure than usual.", "At a charge of +5, but for the move of the valence-band top to HSE06's, holes are bound hardly more deeply than in the perfect crystal, if at all, and may lie on the host. So that charge isn't counted. Whether a charge more positive than +4 is stable isn't known, since that turns on an energy that this method can't give.", "These numbers aren't settled, and are only for information. With the Fermi level at the valence-band top, the formation energy came out at −8.41 eV at a charge of +5. Counted from the valence-band top, the runs put the level (+5/+4) at 0.33 eV.", "With the Fermi level less than 2.02 eV above the valence-band top its energy is below zero, so it would form until it had pushed the Fermi level back.", "The level (−2/−3) lies inside r²SCAN's own conduction band, and would leave the gap if it moved with that edge to HSE06's. By this method, the last electron at a charge of −3 is bound hardly more deeply, if at all, than one that traps itself in the perfect crystal, which gains perhaps 0.28 eV with its self-interaction avoided. So it may belong or pass to the host, and that charge may not be stable. The charges 0 and −2 are stable by 0.10 eV at most, which is within this method's error, so they may not all be stable. Its structure at a charge of 0, −1, −2 and −3 isn't described here, and may differ by bonds that are broken or made. HSE06 often makes so wide a gap too narrow, by a few tenths of an eV or, in the widest, by over 2 eV, so levels may lie further from one edge or both than is given, and one just inside the true gap may be missed. The edges' error also passes into the formation energies of charged states, and of those with a shallow or localised carrier.", "The chemical potentials rest on energies at 0 K in r²SCAN, by our DFT code, of the elements, the host and any competing phases, each relaxed within its symmetry and searched for lower magnetic states in small cells. Those phases were picked from lists of known and predicted crystals by earlier calculations and learned potentials' estimates, so one may have been missed. Unmeasured cells that seem to be only the host with a little of the guest weren't counted."], "on HSE06": ["Our DFT code then relaxed the perfect cell and 22 of the defect's structures in HSE06, on the same lattice. The perfect cell's atoms moved by up to 0.02 Å, which gained 0.05 eV, and the defect's structures were given the same moves beforehand. The valence-band top and the gap of 5.53 eV are HSE06's by our DFT code for the crystal's own cell, whose atoms were relaxed likewise, but on a k-mesh and with its symmetry kept. That widened the gap by 0.03 eV.", "The study in r²SCAN has these doubts. At a charge of +5, but for the move of the valence-band top to HSE06's, holes are bound hardly more deeply than in the perfect crystal, if at all, and may lie on the host. So that charge isn't counted. Whether a charge more positive than +4 is stable isn't known, since that turns on an energy that this method can't give. The hybrid started only from its structures and what those became in the other hybrid, so a level beside a charge of +5 isn't settled here either.", "At a charge of +5 the last holes include some on the host's atoms, up to 3.2 Å from the guest. Their level of 0.15 eV is hardly deeper, if at all, than that of a hole in the perfect crystal, which we estimate at 0.40 eV. So that charge isn't counted. Whether a charge more positive than +4 is stable isn't known.", "At each structure's end our DFT code searched for a lower electronic state, with the net spin free. The atoms were held in that search, so it can miss a state that is lower only once they have moved. For the states that count it found none more than 0.03 eV lower.", "At a charge of +3 the defect was also relaxed from the structure and spin that it has in DD-RSH-CAM, which gave no clearly lower state that it holds tightly. At a charge of +1 the defect was also relaxed from the structure and spin that it has in DD-RSH-CAM, which gave no clearly lower state that it holds tightly. At a charge of 0 the defect was also relaxed from the structure and spin that it has in DD-RSH-CAM, which gave no clearly lower state that it holds tightly. At a charge of −1 the defect was also relaxed from the structure and spin that it has in DD-RSH-CAM, which gave no clearly lower state that it holds tightly. At a charge of −3 the defect was also relaxed from the structure and spin that it has in DD-RSH-CAM, which gave no clearly lower state that it holds tightly.", "With r²SCAN, VASP also relaxed the states that are stable or nearly so in a larger supercell, of 192 atoms whose images lie 14.4 Å apart, and corrected them likewise. That changed their energies by +0.57 eV at +5, +0.43 eV at +4, +0.26 eV at +3, +0.10 eV at +2, 0.00 eV at +1, 0.00 eV at 0, −0.01 eV at −1, −0.02 eV at −2 and 0.00 eV at −3. HSE06 wasn't run in that cell, and its energies at those charges are given the same changes. A still larger cell might move a level by up to as much again, either way. Any other charge takes the change of the nearest one that was repeated.", "Counting from the valence-band top, the study from r²SCAN's energies, in HSE06's gap of 5.50 eV on r²SCAN's structure, has (+5/+4) at 0.33 eV; (+4/+3) at 2.10 eV; (+3/+2) at 2.61 eV; (+2/+1) at 3.35 eV; (+1/0) at 4.06 eV; (0/−1) at 4.21 eV; (−1/−2) at 4.99 eV; (−2/−3) at 5.19 eV. Not all of that study's levels are settled.", "At a charge of +3, with four unpaired electrons and 85% of the atoms' spin on one Mn, it has 6 O at 1.83 to 2.20 Å. At a charge of +4, with three unpaired electrons and 89% of the atoms' spin on one Mn, it has 6 O at 1.85 to 1.89 Å, and one O atom has moved 0.9 Å towards it. At a charge of +2, with five unpaired electrons and 84% of the atoms' spin on one Mn, it has 6 O at 1.94 to 2.25 Å. At a charge of +5, with two unpaired electrons and 69% of the atoms' spin on one Mn, it has 6 O at 1.84 to 1.90 Å, and one O atom has moved 0.8 Å towards it. At a charge of +1, with two unpaired electrons and 85% of the atoms' spin on one Mn, it has 5 O at 1.91 to 2.19 Å.", "At a charge of −3 it can rearrange, but the best such structure that was found misses being stable by 0.01 eV where it comes nearest: it has 4 O at 1.93 to 2.05 Å.", "The defect's own relaxation in HSE06 gained 0.08 eV at +5, 0.13 eV at +4, 0.04 eV at +3, 0.10 eV at +2, 0.03 eV at +1, 0.02 eV at 0, 0.03 eV at −1, 0.04 eV at −2 and 0.05 eV at −3.", "Of that relaxation, 0.26 eV is the correction for the cell's size, mostly for the ions' polarisation beyond it. The motion and its forces are only those within the cell. By the forces that set off that motion, the phonons' mean energy is 75 meV, and so the Huang–Rhys factor is 20. That makes the band 0.80 eV wide at half its height in the cold, and 0.85 eV at 300 K. The two states' parabolas cross 0.33 eV up, which is the classical barrier to capture without light. Any error in HSE06's gap passes into these energies. Stiff modes rule the phonons' mean energy, so the Huang–Rhys factor is a lower bound. This isn't the light of a transition within Mn's own d or f shells, which wasn't calculated. This hybrid's light, as it's calculated here, wasn't checked against measurement.", "Where Mn has a partly filled d or f shell, its levels are less sure, since its starting structures and spins come from semilocal functionals, and a hybrid too can misplace such a shell. That near the valence-band top, and at so high a charge, (+5/+4) may not lie in the gap at all, given the error of the correction for the cell's size. At a charge of +5 the correction for the cell's size is 1.4 eV. It takes the charge as a point, and hasn't been tested here at so high a charge, so what rests on that state is less sure than usual.", "The charge 0 is stable by only 0.06 eV, which is within this method's error, so it may not be stable at all. HSE06 often makes so wide a gap too narrow, by a few tenths of an eV or, in the widest, by over 2 eV, so levels may lie further from one edge or both than is given, and one just inside the true gap may be missed.", "The search can miss holes that are trapped on separate anions, and the hybrid was given a further start for them only where its notes say so, on one choice of atoms. So a state with several holes may lie lower than any here, by some tenths of an eV or more, which would move or add levels on the valence band's side."], "on DD-RSH-CAM": ["Our DFT code then relaxed the perfect cell and 22 of the defect's structures in DD-RSH-CAM, on the same lattice. The perfect cell's atoms moved by up to 0.06 Å, which gained 0.20 eV, and the defect's structures were given the same moves beforehand. The valence-band top and the gap of 6.48 eV are DD-RSH-CAM's by our DFT code for the crystal's own cell, whose atoms were relaxed likewise, but on a k-mesh and with its symmetry kept. That widened the gap by 0.08 eV. DD-RSH-CAM's share of exact exchange falls from 100% at short range to 20% at long range, which is the inverse of the crystal's electronic permittivity, and is half way between at 0.3 Å. Where a band edge is made of d levels whose shell isn't full, DD-RSH-CAM's gap can be far too wide: by 1 to 3 eV in the monoxides from MnO to NiO (Liu et al., 2020, J. Phys.: Condens. Matter 32, 015502). In our tests it is 0.7 eV too wide in TiO₂, whose shell is empty, and in LiCoO₂, whose cobalt has no moment, it is 6.5 eV where HSE06 gives 4.2.", "The study in r²SCAN has these doubts. At a charge of +5, but for the move of the valence-band top to HSE06's, holes are bound hardly more deeply than in the perfect crystal, if at all, and may lie on the host. So that charge isn't counted. Whether a charge more positive than +4 is stable isn't known, since that turns on an energy that this method can't give. The hybrid started only from its structures and what those became in the other hybrid, so a level beside a charge of +5 isn't settled here either.", "At a charge of +5 the last holes include some on the host's atoms, up to 3.2 Å from the guest. Their level of 0.94 eV is hardly deeper, if at all, than that of a hole in the perfect crystal, which we estimate at 1.21 eV. So that charge isn't counted. Whether a charge more positive than +4 is stable isn't known.", "At each structure's end our DFT code searched for a lower electronic state, with the net spin free. The atoms were held in that search, so it can miss a state that is lower only once they have moved. At a charge of +3 the state that counts is that search's, with four unpaired electrons, and lies 0.70 eV below the state with two unpaired electrons from which the search began, which is part of its gain on relaxing. At a charge of +2 the state that counts is that search's, with five unpaired electrons, and lies 1.47 eV below the state with one unpaired electron from which the search began, which is part of its gain on relaxing. At a charge of +1 the state that counts is that search's, with four unpaired electrons, and lies 0.98 eV below the state with two unpaired electrons from which the search began, which is part of its gain on relaxing. At a charge of 0 the state that counts is that search's, with three unpaired electrons, and lies 0.98 eV below the state with one unpaired electron from which the search began, which is part of its gain on relaxing. At a charge of −3 the state that counts is that search's, with two unpaired electrons, and lies 1.75 eV below the state with no net spin from which the search began, which is part of its gain on relaxing.", "At a charge of +3 the defect was also relaxed from the structure and spin that it has in HSE06, which gave no clearly lower state that it holds tightly. At a charge of +1 the defect was also relaxed from the structure and spin that it has in HSE06, which gave no clearly lower state that it holds tightly. At a charge of 0 the defect was also relaxed from the structure and spin that it has in HSE06, which gave no clearly lower state that it holds tightly. At a charge of −1 the defect was also relaxed from the structure and spin that it has in HSE06, which gave no clearly lower state that it holds tightly. At a charge of −3 the defect was also relaxed from the structure and spin that it has in HSE06, which gave no clearly lower state that it holds tightly.", "With r²SCAN, VASP also relaxed the states that are stable or nearly so in a larger supercell, of 192 atoms whose images lie 14.4 Å apart, and corrected them likewise. That changed their energies by +0.57 eV at +5, +0.43 eV at +4, +0.26 eV at +3, +0.10 eV at +2, 0.00 eV at +1, 0.00 eV at 0, −0.01 eV at −1, −0.02 eV at −2 and 0.00 eV at −3. DD-RSH-CAM wasn't run in that cell, and its energies at those charges are given the same changes. A still larger cell might move a level by up to as much again, either way. Any other charge takes the change of the nearest one that was repeated.", "As the Fermi level rises through the gap, the defect's charge seems to go from +5 to +4, then +3, then +2, then +1, then 0, then −1, then −2, then −3. (+5/+4) isn't settled, and came out 0.94 eV above the valence-band top and 5.54 eV below the conduction-band bottom. (+4/+3) lies 2.04 eV above the valence-band top and 4.44 eV below the conduction-band bottom. (+3/+2) lies 2.87 eV above the valence-band top and 3.61 eV below the conduction-band bottom. (+2/+1) lies 4.99 eV above the valence-band top and 1.49 eV below the conduction-band bottom. (+1/0) lies 5.31 eV above the valence-band top and 1.17 eV below the conduction-band bottom. (0/−1) lies 5.46 eV above the valence-band top and 1.02 eV below the conduction-band bottom. (−1/−2) lies 5.79 eV above the valence-band top and 0.69 eV below the conduction-band bottom. (−2/−3) lies 5.93 eV above the valence-band top and 0.55 eV below the conduction-band bottom.", "Counting from the valence-band top, the study from r²SCAN's energies, in HSE06's gap of 5.5 eV, has (+5/+4) at 0.33 eV; (+4/+3) at 2.10 eV; (+3/+2) at 2.61 eV; (+2/+1) at 3.35 eV; (+1/0) at 4.06 eV; (0/−1) at 4.21 eV; (−1/−2) at 4.99 eV; (−2/−3) at 5.19 eV. That puts (+5/+4) 5.16 eV, (+4/+3) 3.40 eV, (+3/+2) 2.89 eV, (+2/+1) 2.15 eV, (+1/0) 1.43 eV, (0/−1) 1.29 eV, (−1/−2) 0.51 eV and (−2/−3) 0.30 eV below HSE06's conduction-band bottom. Not all of that study's levels are settled.", "At a charge of +3, with four unpaired electrons and 89% of the atoms' spin on one Mn, it has 6 O at 1.86 to 2.13 Å. At a charge of +4, with three unpaired electrons and 95% of the atoms' spin on one Mn, it has 6 O at 1.84 to 1.88 Å, and one O atom has moved 0.8 Å towards it. At a charge of +2, with five unpaired electrons and 87% of the atoms' spin on one Mn, it has 6 O at 1.96 to 2.14 Å. At a charge of +5, with two unpaired electrons and 72% of the atoms' spin on one Mn, it has 6 O at 1.84 to 1.89 Å, and one O atom has moved 0.8 Å towards it. At a charge of +1, with four unpaired electrons and 81% of the atoms' spin on one Mn, it has 5 O at 1.98 to 2.10 Å.", "The defect's own relaxation in DD-RSH-CAM gained 0.31 eV at +5, 0.33 eV at +4, 0.95 eV at +3, 1.61 eV at +2, 1.14 eV at +1, 1.11 eV at 0, 0.33 eV at −1, 0.43 eV at −2 and 1.94 eV at −3.", "At a charge of +3 the defect can capture an electron from the conduction-band bottom, which frees 3.61 eV. The atoms then move, by 4.5 amu^½ Å in mass-weighted distance, and give 1.61 eV to phonons, so the emission peaks at 2.00 eV. Of that relaxation, 0.24 eV is the correction for the cell's size, mostly for the ions' polarisation beyond it. The motion and its forces are only those within the cell. By the forces that set off that motion, the phonons' mean energy is 78 meV. That makes the band 0.83 eV wide at half its height in the cold, and 0.88 eV at 300 K. The two states' parabolas cross 0.62 eV up, which is the classical barrier to capture without light. Any error in DD-RSH-CAM's gap passes into these energies. Stiff modes rule the phonons' mean energy, and far softer ones the atoms' motion, so that Huang–Rhys factor can't be trusted. This isn't the light of a transition within Mn's own d or f shells, which wasn't calculated. This hybrid's light, as it's calculated here, wasn't checked against measurement.", "Where Mn has a partly filled d or f shell, its levels are less sure, since its starting structures and spins come from semilocal functionals, and a hybrid too can misplace such a shell. At a charge of +5 the correction for the cell's size is 1.4 eV. It takes the charge as a point, and hasn't been tested here at so high a charge, so what rests on that state is less sure than usual.", "The charges 0 and −2 are stable by 0.08 eV at most, which is within this method's error, so they may not all be stable. In the study in r²SCAN, the last electron at a charge of −3 is bound hardly more deeply, if at all, than one that traps itself in the perfect crystal, which gains perhaps 0.28 eV with its self-interaction avoided. So it may belong or pass to the host, and that charge may not be stable.", "The search can miss holes that are trapped on separate anions, and the hybrid was given a further start for them only where its notes say so, on one choice of atoms. So a state with several holes may lie lower than any here, by some tenths of an eV or more, which would move or add levels on the valence band's side."]}, "run_times": ["HSE06 single point, with a search for lower states, in our DFT code (96 atoms): 15 s on one H200.", "HSE06 relaxation, with a search for lower states, in our DFT code (96 atoms): 14 s on one H200.", "HSE06 band edges of the host in our DFT code (12 atoms): 16 s on 16 vCPUs (AMD EPYC).", "HSE06 relaxation of the host's own cell in our DFT code (12 atoms): 37 s on 8 vCPUs (AMD EPYC).", "HSE06 band edges of the host in our DFT code (12 atoms): 73 s on 8 vCPUs (Intel Xeon).", "HSE06 relaxation, with a search for lower states, in our DFT code, 23 runs (96 to 97 atoms): 1,065 to 5,902 s each on 8 vCPUs (AMD EPYC, Intel Xeon).", "DD-RSH-CAM single point, with a search for lower states, in our DFT code (96 atoms): 26 s on one H200.", "DD-RSH-CAM relaxation, with a search for lower states, in our DFT code (96 atoms): 19 s on one H200.", "DD-RSH-CAM band edges of the host in our DFT code (12 atoms): 26 s on 16 vCPUs (AMD EPYC).", "DD-RSH-CAM relaxation of the host's own cell in our DFT code (12 atoms): 79 s on 8 vCPUs (AMD EPYC).", "DD-RSH-CAM band edges of the host in our DFT code (12 atoms): 36 s on 8 vCPUs (AMD EPYC).", "DD-RSH-CAM relaxation, with a search for lower states, in our DFT code, 23 runs (96 to 97 atoms): 2,903 to 18,638 s each on 8 vCPUs (AMD EPYC, Intel Xeon).", "HSE06 single point, with a search for lower states, in our DFT code (97 atoms): 879 s on 8 vCPUs (AMD EPYC).", "DD-RSH-CAM single point, with a search for lower states, in our DFT code (97 atoms): 1,692 s on 8 vCPUs (Intel Xeon).", "HSE06 single point of a reference in our DFT code (29 atoms): 1,838 s on 8 vCPUs (AMD EPYC).", "r²SCAN single point, with a search for lower states, in our DFT code, 10 runs (96 to 97 atoms): 101 to 756 s each on 8 vCPUs (AMD EPYC, Intel Xeon).", "r²SCAN single point of a reference in our DFT code (29 atoms): 104 s on 8 vCPUs (AMD EPYC).", "G₀W₀ of the host in our DFT code (12 atoms): 18 s on 16 vCPUs (AMD EPYC).", "G₀W₀ of a doped supercell in our DFT code, 2 runs (97 atoms): 297 to 388 s each on 16 vCPUs (Intel Xeon)."]}